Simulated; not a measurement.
{"formula": "LaOs2", "space_group": "P6_3/mmc", "property": "cell", "units": {"volume": "Å³ per atom", "a": "Å", "c": "Å"}, "notes": ["A calculated cell leaves out zero-point and thermal expansion, unless its method names them.", "The starting structure is a calculated one from the Materials Project, with 12 atoms in the primitive cell.", "Each ground state has the lowest of a few collinear magnetic orders, which needn't be the real crystal's.", "A method without structure_from relaxed the crystal itself. Its time sums all of its runs on this crystal, with any search of magnetic orders. A method with structure_from starts from that ground state, whose runs its time leaves out, and so does one with relaxed_again_from, which then relaxes the crystal by its own method. Runs on elements and free atoms, which many crystals share, are mostly left out too. Machines differ, so like runs' times can differ severalfold. K-points are counted before symmetry."], "calculated": {"learned potentials": [{"method": "MACE-MPA-0 (a learned potential that was trained on PBE), at its own relaxed structure and not DFT's", "program": "UPET 0.3.1; MACE 0.3.16; ASE 3.30", "calculation": "a look by learned potentials", "values": {"volume": 19.32}, "vCPU_hours": 0.24, "longest_run": "The learned potentials MACE-MPA-0, PET-MAD, PET-OMat and PET-OMATPES, relaxation in each (4 atoms): 41 s on 4 vCPUs (AMD EPYC)", "time_is_shared_with": ["PET-MAD", "PET-OMATPES", "PET-OMat"]}, {"method": "PET-MAD (a learned potential that was trained on r²SCAN), at its own relaxed structure and not DFT's", "program": "UPET 0.3.1; MACE 0.3.16; ASE 3.30", "calculation": "a look by learned potentials", "values": {"volume": 19.03}, "vCPU_hours": 0.24, "longest_run": "The learned potentials MACE-MPA-0, PET-MAD, PET-OMat and PET-OMATPES, relaxation in each (4 atoms): 41 s on 4 vCPUs (AMD EPYC)", "time_is_shared_with": ["PET-OMATPES", "PET-OMat", "MACE-MPA-0"]}, {"method": "PET-OMat (a learned potential that was trained on PBE), at its own relaxed structure and not DFT's", "program": "UPET 0.3.1; MACE 0.3.16; ASE 3.30", "calculation": "a look by learned potentials", "values": {"volume": 19.46}, "vCPU_hours": 0.24, "longest_run": "The learned potentials MACE-MPA-0, PET-MAD, PET-OMat and PET-OMATPES, relaxation in each (4 atoms): 41 s on 4 vCPUs (AMD EPYC)", "time_is_shared_with": ["PET-MAD", "PET-OMATPES", "MACE-MPA-0"]}, {"method": "PET-OMATPES (a learned potential that was trained on r²SCAN), at its own relaxed structure and not DFT's", "program": "UPET 0.3.1; MACE 0.3.16; ASE 3.30", "calculation": "a look by learned potentials", "values": {"volume": 19.25}, "vCPU_hours": 0.24, "longest_run": "The learned potentials MACE-MPA-0, PET-MAD, PET-OMat and PET-OMATPES, relaxation in each (4 atoms): 41 s on 4 vCPUs (AMD EPYC)", "time_is_shared_with": ["PET-MAD", "PET-OMat", "MACE-MPA-0"]}], "the local density approximation": [{"method": "LDA", "program": "our DFT code", "values": {"volume": 18.34, "a": 5.282, "c": 9.106}, "magnetic_order": "none", "vCPU_hours": 0.4, "longest_run": "Our DFT code, LDA single point with band energies (12 atoms, 320 k-points, bands at 112 k-points): 46 s on 4 vCPUs (Intel Xeon)"}], "GGAs": [{"method": "AM05", "program": "VASP 6.6.1", "values": {"volume": 18.55, "a": 5.304, "c": 9.136}, "magnetic_order": "none"}, {"method": "BLYP", "program": "our DFT code", "values": {"volume": 20.43, "a": 5.456, "c": 9.513}, "magnetic_order": "none", "vCPU_hours": 0.81, "longest_run": "Our DFT code, BLYP single point (12 atoms, 196 k-points, spin-polarised, light settings): 60 s on 4 vCPUs (Intel Xeon)"}, {"method": "PBE", "program": "VASP 6.6.1", "values": {"volume": 19.37, "a": 5.375, "c": 9.292}, "magnetic_order": "none"}, {"method": "PBE", "program": "our DFT code", "values": {"volume": 19.38, "a": 5.379, "c": 9.281}, "magnetic_order": "none", "vCPU_hours": 0.91, "longest_run": "Our DFT code, PBE single point (12 atoms, 196 k-points, spin-polarised, light settings): 47 s on 4 vCPUs (Intel Xeon)"}, {"method": "PBEsol", "program": "our DFT code", "values": {"volume": 18.68, "a": 5.317, "c": 9.154}, "magnetic_order": "none", "vCPU_hours": 0.93, "longest_run": "Our DFT code, PBEsol single point (12 atoms, 196 k-points, spin-polarised, light settings): 51 s on 16 vCPUs (Intel Xeon)"}, {"method": "PBEsol", "program": "VASP 6.6.1", "values": {"volume": 18.66, "a": 5.313, "c": 9.161}, "magnetic_order": "none"}, {"method": "revPBE", "program": "our DFT code", "values": {"volume": 19.6, "a": 5.399, "c": 9.321}, "magnetic_order": "none", "vCPU_hours": 0.78, "longest_run": "Our DFT code, revPBE single point (12 atoms, 196 k-points, spin-polarised, light settings): 52 s on 4 vCPUs (Intel Xeon)"}, {"method": "RPBE", "program": "our DFT code", "values": {"volume": 19.7, "a": 5.406, "c": 9.337}, "magnetic_order": "none", "vCPU_hours": 0.83, "longest_run": "Our DFT code, RPBE single point (12 atoms, 196 k-points, spin-polarised, light settings): 51 s on 4 vCPUs (Intel Xeon)"}], "GGAs with dispersion forces": [{"method": "BEEF-vdW", "program": "VASP 6.6.1", "values": {"volume": 19.55, "a": 5.394, "c": 9.312}, "magnetic_order": "none"}, {"method": "optB86b-vdW", "program": "VASP 6.6.1", "values": {"volume": 19.04, "a": 5.347, "c": 9.224}, "magnetic_order": "none"}, {"method": "optB88-vdW", "program": "VASP 6.6.1", "values": {"volume": 19.42, "a": 5.377, "c": 9.309}, "magnetic_order": "none"}, {"method": "PBE+D3", "program": "our DFT code", "values": {"volume": 18.87, "a": 5.339, "c": 9.175}, "magnetic_order": "none", "vCPU_hours": 0.79, "longest_run": "Our DFT code, PBE+D3 single point (12 atoms, 196 k-points, spin-polarised, light settings): 43 s on 4 vCPUs (Intel Xeon)"}, {"method": "rev-vdW-DF2", "program": "VASP 6.6.1", "values": {"volume": 19.07, "a": 5.351, "c": 9.231}, "magnetic_order": "none"}, {"method": "revPBE+D3", "program": "our DFT code", "values": {"volume": 18.69, "a": 5.324, "c": 9.134}, "magnetic_order": "none", "vCPU_hours": 0.99, "longest_run": "Our DFT code, revPBE+D3 single point (12 atoms, 196 k-points, spin-polarised, light settings): 49 s on 4 vCPUs (Intel Xeon)"}, {"method": "rVV10", "program": "VASP 6.6.1", "values": {"volume": 20.01, "a": 5.436, "c": 9.383}, "magnetic_order": "none"}, {"method": "vdW-DF-cx", "program": "VASP 6.6.1", "values": {"volume": 18.78, "a": 5.325, "c": 9.177}, "magnetic_order": "none"}, {"method": "vdW-DF2", "program": "VASP 6.6.1", "values": {"volume": 21.1, "a": 5.516, "c": 9.61}, "magnetic_order": "none"}, {"method": "vdW-DF3-opt2", "program": "VASP 6.6.1", "values": {"volume": 19.01, "a": 5.345, "c": 9.222}, "magnetic_order": "none"}], "meta-GGAs": [{"method": "LAK", "program": "VASP 6.6.1", "values": {"volume": 20.03, "a": 5.439, "c": 9.379}, "magnetic_order": "antiferromagnetic"}, {"method": "MS2", "program": "VASP 6.6.1", "values": {"volume": 18.65, "a": 5.311, "c": 9.162}, "magnetic_order": "none"}, {"method": "revTPSS", "program": "VASP 6.6.1", "values": {"volume": 18.75, "a": 5.329, "c": 9.149}, "magnetic_order": "none"}, {"method": "r²SCAN", "program": "our DFT code", "values": {"volume": 19.17, "a": 5.341, "c": 9.314}, "magnetic_order": "none", "vCPU_hours": 0.96, "longest_run": "Our DFT code, r²SCAN single point (12 atoms, 196 k-points, spin-polarised, light settings): 40 s on 4 vCPUs (Intel Xeon)"}, {"method": "r²SCAN", "program": "VASP 6.6.1", "values": {"volume": 19.15, "a": 5.336, "c": 9.321}, "magnetic_order": "none"}, {"method": "r²SCAN", "program": "ABINIT 10.8.3", "values": {"volume": 19.22, "a": 5.344, "c": 9.326}, "magnetic_order": "none"}, {"method": "r²SCAN+D3", "program": "our DFT code", "values": {"volume": 18.94, "a": 5.323, "c": 9.264}, "magnetic_order": "none", "vCPU_hours": 1.1, "longest_run": "Our DFT code, r²SCAN+D3 single point (12 atoms, 196 k-points, spin-polarised, light settings): 59 s on 4 vCPUs (Intel Xeon)"}, {"method": "r²SCAN+D4", "program": "our DFT code", "values": {"volume": 19.04, "a": 5.33, "c": 9.285}, "magnetic_order": "none", "vCPU_hours": 0.87, "longest_run": "Our DFT code, r²SCAN+D4 single point (12 atoms, 196 k-points, spin-polarised, light settings): 46 s on 16 vCPUs (Intel Xeon)"}, {"method": "r²SCAN+rVV10", "program": "our DFT code", "values": {"volume": 18.97, "a": 5.325, "c": 9.267}, "magnetic_order": "none", "vCPU_hours": 1.1, "longest_run": "Our DFT code, r²SCAN+rVV10 single point (12 atoms, 196 k-points, spin-polarised, light settings): 59 s on 4 vCPUs (Intel Xeon)"}, {"method": "SCAN", "program": "VASP 6.6.1", "values": {"volume": 18.75, "a": 5.301, "c": 9.246}, "magnetic_order": "none"}], "hybrid functionals": [{"method": "B3LYP", "program": "our DFT code", "values": {"volume": 19.88, "a": 5.364, "c": 9.576}, "magnetic_order": "none", "vCPU_hours": 13, "longest_run": "Our DFT code, B3LYP single point (12 atoms, 75 k-points, spin-polarised): 18 min on 16 vCPUs (Intel Xeon)"}, {"method": "HSE06", "program": "our DFT code", "values": {"volume": 18.95, "a": 5.294, "c": 9.372}, "magnetic_order": "ferromagnetic", "vCPU_hours": 8.9, "longest_run": "Our DFT code, HSE06 relaxation (12 atoms, 75 k-points, spin-polarised, 6 steps): 13 min on 16 vCPUs (AMD EPYC)"}, {"method": "HSE06+D3", "program": "our DFT code", "values": {"volume": 18.23, "a": 5.237, "c": 9.211}, "magnetic_order": "ferromagnetic", "vCPU_hours": 7.8, "longest_run": "Our DFT code, HSE06+D3 relaxation (12 atoms, 75 k-points, spin-polarised, 6 steps): 13 min on 16 vCPUs (Intel Xeon)"}, {"method": "HSEsol", "program": "our DFT code", "values": {"volume": 18.55, "a": 5.26, "c": 9.29}, "magnetic_order": "ferromagnetic", "vCPU_hours": 6.5, "longest_run": "Our DFT code, HSEsol relaxation (12 atoms, 75 k-points, spin-polarised, 7 steps): 8.7 min on 16 vCPUs (AMD EPYC)"}, {"method": "PBE0", "program": "our DFT code", "values": {"volume": 18.99, "a": 5.288, "c": 9.413}, "magnetic_order": "none", "vCPU_hours": 6.0, "longest_run": "Our DFT code, PBE0 relaxation (12 atoms, 75 k-points, 7 steps): 6.5 min on 16 vCPUs (AMD EPYC)"}, {"method": "r²SCAN0", "program": "our DFT code", "values": {"volume": 18.93, "a": 5.269, "c": 9.446}, "magnetic_order": "none", "vCPU_hours": 5.9, "longest_run": "Our DFT code, r²SCAN0 single point (12 atoms, 75 k-points, spin-polarised): 6.4 min on 16 vCPUs (Intel Xeon)"}, {"method": "r²SCANh", "program": "our DFT code", "values": {"volume": 19.07, "a": 5.312, "c": 9.362}, "magnetic_order": "ferromagnetic", "vCPU_hours": 8.4, "longest_run": "Our DFT code, r²SCANh relaxation (12 atoms, 75 k-points, spin-polarised, 5 steps): 14 min on 16 vCPUs (Intel Xeon)"}]}, "without_a_value": [{"methods": ["HSE06 in VASP"], "why": "It gave no result. The cell is over our size limit for HSE06 in VASP, which counts its volume, electrons and k-points."}, {"methods": ["r²SCAN-L in VASP"], "why": "Our set-up doesn't run it."}, {"methods": ["OFR2 in VASP"], "why": "Our set-up doesn't run it."}]}